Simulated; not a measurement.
{"formula": "Ba2AgZn3Ge4", "space_group": "P-4m2", "property": "Bader charges", "method": {"name": "r²SCAN, with Bader's analysis of the density", "program": "our DFT code", "known_error": "In our tests on over 100 crystals, our DFT code's and VASP's mean charges of an element differed by 0.01 e in the median, and by about 0.3 e at most, in perchlorates, where our DFT code's match a calculation with all the electrons."}, "notes": ["Sites are numbered by element in the order of the structure's list, and are given only where an element's atoms differ by 0.05 e or more.", "A Bader charge is not an oxidation state: in a salt it's usually smaller, and in an alloy it also counts how the atoms share the space.", "Our own script averages the atoms' charges, and gives any maximum of the density on a bond between two like atoms of a non-metal or metalloid to those atoms.", "Electrons between the atoms, as in an electride, count as an atom's unless the density has a maximum there."], "values": {"mean_charges_e": {"Ba": 1.24, "Ag": -0.29, "Zn": 0.07, "Ge": -0.6}, "charges_of_unlike_sites_e": {"Zn1": 0.17, "Zn2": 0.03, "Ge1": -0.54, "Ge2": -0.52, "Ge3": -0.67}, "mean_basin_volumes_Å3": {"Ba": 25.6, "Ag": 21.3, "Zn": 17.1, "Ge": 24.0}}, "structure": {"cell": {"a": 4.528, "c": 10.73}, "sites": [["Ba", "2g", 0, 0.5, 0.2506], ["Ag", "1a", 0, 0, 0], ["Zn", "1b", 0.5, 0.5, 0], ["Zn", "2g", 0, 0.5, 0.6279], ["Ge", "1c", 0.5, 0.5, 0.5], ["Ge", "1d", 0, 0, 0.5], ["Ge", "2g", 0, 0.5, 0.8685]], "relaxed_in": "r²SCAN", "starting_structure": "a calculated one from the Alexandria database"}, "ground_state": {"method": "r²SCAN", "program": "our DFT code", "energy_above_hull_meV_per_atom": 34, "magnetic_order": "none"}, "run_times": {"this_property": ["Our DFT code, r²SCAN single point with Bader charges (10 atoms, 384 k-points): 36 s on 4 vCPUs (AMD EPYC)."]}}